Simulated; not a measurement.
{"formula": "NH4In(HPO3)2", "space_group": "P6_3mc", "property": "surface energy and band edges", "of": {"face": "(1 0 -1 2)", "terminations": ["O (out of H2O), with O at 1.03 Å, P at 1.42 Å, 2 O at 1.62 Å, InO2 at 1.76 Å, 2 H at 2.13 Å, H at 2.25 Å, 2 P at 2.48 Å, NO2 (out of NPO2) at 2.77 Å, H5O at 3.34 Å and H2O at 3.81 Å beneath it as cut", "O, with H at 0.13 Å, P (out of NPO2) at 0.95 Å, 2 O at 1.78 Å, H at 2.50 Å, In at 3.21 Å, N at 3.48 Å, 2 H (out of H2O) at 3.66 Å and O at 3.82 Å beneath it as cut"]}, "method": {"name": "r²SCAN+rVV10 on a slab", "program": "dft"}, "notes": ["The cut isn't flat, but goes round some atoms.", "The cut breaks 4.6 In–O (2.11 to 2.15 Å) bonds per nm², besides 12.5 H···O (2.20 to 2.31 Å) hydrogen bonds, for the two new faces together.", "The slab's two sides differ, so its energy and stress are their means, and any pair of numbers is in the order of the terminations.", "The slab is bare and stoichiometric. A learned potential (PET-OMat) chose its cut.", "The remaining notes are on the crystal's structure and ground state.", "The gap in r²SCAN+rVV10 is typically 20 to 30% too narrow, by our tests."], "caution": "Some of these results are doubtful; see the notes after them.", "structure": {"cell": {"a": 5.456, "c": 13.004}, "sites": [["N", "2b", "1/3", "2/3", 0], ["H", "2a", 0, 0, 0.2439], ["H", "2b", "1/3", "2/3", 0.4384], ["H", "2b", "1/3", "2/3", 0.9214], ["H", "6c", 0.4354, 0.5646, 0.0266], ["In", "2b", "1/3", "2/3", 0.7013], ["P", "2a", 0, 0, 0.1364], ["P", "2b", "1/3", "2/3", 0.3307], ["O", "6c", 0.1542, 0.8458, 0.5996], ["O", "6c", 0.4886, 0.5114, 0.2998]], "relaxed_in": "r²SCAN+rVV10", "starting_structure": "a measured one from the Crystallography Open Database", "slab": {"atoms": 160, "thickness_A": 19.1, "surface_cell": {"a": 5.46, "b": 16.08, "gamma": 90.0}}}, "values": {"mean_surface_energy_J_per_m2": null, "ionisation_energy_eV": null, "electron_affinity_eV": null}, "ground_state": {"method": "r²SCAN+rVV10", "program": "dft", "energy_above_hull_meV_per_atom": 12, "magnetic_order": "none"}, "notes_on_the_results": {"notes": ["As cut, the slab has an electric field inside, from a polar cut or from charge that passes between its sides, and it wasn't relaxed. Another termination of this face needn't have one. Such a field tilts a slab's levels, and makes its energy depend on its thickness. So its figures are unreliable, and none is given as a value."], "on_the_method": {"known_error": "None applies, since it gives no value."}}, "run_times": {"this_property": ["The learned potential PET-OMat, first guess at the structure, which DFT may not use (32 atoms): 9 s on 4 vCPUs (Intel Xeon).", "The learned potential PET-OMat, screening and relaxations of candidate slabs, 8 runs: from 5.1 min (at most 128 atoms, 1 face) to 28 min (at most 200 atoms, 5 faces) on 16 vCPUs (AMD EPYC), summing to 1.8 h.", "r²SCAN+rVV10 single point, 22 runs: from 14 s (96 atoms, 3 k-points, cell with vacuum) to 7.4 min (192 atoms, 30 k-points, cell with vacuum) on 16 vCPUs (AMD EPYC), summing to 47 min.", "r²SCAN+rVV10 single point, 6 runs (32 atoms): from 12 s (54 k-points) to 44 s (64 k-points) on 4 vCPUs, summing to 3.0 min.", "r²SCAN+rVV10 relaxation in a fixed cell, 6 runs (cell with vacuum): from 42 s (96 atoms, 6 k-points, 8 steps) to 2.4 min (192 atoms, 4 k-points, 11 steps) on 16 vCPUs (AMD EPYC), summing to 8.7 min.", "r²SCAN+rVV10 single point with band energies, 3 runs (cell with vacuum): from 2.1 min (160 atoms, 8 k-points, bands at 18 k-points) to 2.7 min (192 atoms, 6 k-points, bands at 12 k-points) on 16 vCPUs (AMD EPYC), summing to 7.2 min.", "r²SCAN+rVV10 single point with band energies (32 atoms, 32 k-points, bands at 1 k-point): 13 s on 4 vCPUs (AMD EPYC).", "HSE06 single point (32 atoms, 32 k-points): 26 s on 16 vCPUs (AMD EPYC).", "HSE06 single point, 2 runs (96 atoms, 3 k-points, cell with vacuum): 76 to 89 s each on 16 vCPUs (AMD EPYC).", "Together these used 47 vCPU-hours.", "These runs were for 8 cuts of its faces together."]}}